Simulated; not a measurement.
{"formula": "Hf2ZrN", "space_group": "Cmmm", "property": "phonon spectrum", "method": {"name": "harmonic phonons by finite displacements in r²SCAN", "program": "The DFT code for the forces and phonopy 4.13 for the interpolation, with our own scripts for the force constants and sums", "known_error": "In our tests on crystals that r²SCAN makes metals without moments, the entropy at 298 K was typically 2% from the measured one and at worst 13% too low (13 crystals), the highest optical frequency at Γ, without any longitudinal shift, typically 4% and at worst 14% (14), and the zone's boundary wasn't tested."}, "notes": ["The force constants are from frozen waves at 12 distinct wavevectors, on a superlattice that is at least 11 Å across.", "The electrons are smeared by 0.15 eV, which weakens any anomaly that comes from the Fermi surface.", "The sums over the modes are given whether or not the crystal survives to each temperature, and leave out anharmonicity, thermal expansion and the electrons' part.", "The k-points can move a metal's low modes far: in our tests a denser mesh raised one by half in one metal, and made a large imaginary one real in another.", "An instability that the Fermi surface causes between the calculated wavevectors could be missed, as could a weak one to a uniform strain.", "The Debye temperature is that of a Debye spectrum with the same mean frequency, and can lie far from the usual one, which rests on the sound waves.", "The dispersion's lines are in the reciprocal axes of the conventional cell, and run from Γ up to the wave that doubles the primitive cell. A point with * is interpolated, which is least sure for the lowest branches, and can make a real mode imaginary.", "Wavevectors q are in the reciprocal axes of the conventional cell. After ≡ comes the shortest equivalent one.", "The values leave out spin–orbit coupling."], "values": {"has_imaginary_modes": false, "highest_frequency_cm-1": 616, "optical_frequencies_at_gamma_cm-1": [119, 120, 156, 174, 175, 188, 394, 534, 616], "frequencies_at_zone_boundary_cm-1": {"q = (1, 0, 0) ≡ (0, 1, 0)": [42, 96, 110, 120, 122, 151, 172, 179, 191, 380, 541, 614], "q = (1/2, 1/2, 0)": [67, 80, 96, 122, 146, 151, 162, 162, 196, 399, 534, 610], "q = (1, 0, 1/2) ≡ (0, 1, 1/2)": [89, 126, 133, 134, 169, 178, 179, 195, 198, 398, 532, 566], "q = (1/2, 1/2, 1/2)": [95, 121, 139, 145, 154, 163, 176, 179, 220, 406, 539, 581], "q = (0, 0, 1/2)": [96, 115, 124, 163, 167, 170, 171, 185, 188, 384, 528, 560]}, "dispersion_cm-1": {"(ζ, 0, 0)": {"ζ = 0": [0, 0, 0, 119, 120, 156, 174, 175, 188, 394, 534, 616], "ζ = 1/4*": [47, 52, 78, 102, 120, 161, 168, 169, 197, 399, 533, 613], "ζ = 1/2": [68, 84, 104, 121, 132, 149, 162, 166, 198, 401, 532, 610], "ζ = 3/4*": [55, 91, 121, 122, 127, 149, 168, 178, 187, 389, 537, 612], "ζ = 1": [42, 96, 110, 120, 122, 151, 172, 179, 191, 380, 541, 614]}, "(0, ζ, 0)": {"ζ = 0": [0, 0, 0, 119, 120, 156, 174, 175, 188, 394, 534, 616], "ζ = 1/4*": [17, 29, 44, 119, 128, 149, 175, 179, 187, 394, 535, 616], "ζ = 1/2": [30, 57, 83, 120, 136, 142, 174, 184, 185, 390, 537, 614], "ζ = 3/4*": [39, 80, 110, 121, 122, 149, 173, 181, 189, 384, 539, 614], "ζ = 1": [42, 96, 110, 120, 122, 151, 172, 179, 191, 380, 541, 614]}, "(0, 0, ζ)": {"ζ = 0": [0, 0, 0, 119, 120, 156, 174, 175, 188, 394, 534, 616], "ζ = 1/8*": [20, 36, 68, 121, 133, 160, 176, 181, 185, 393, 534, 609], "ζ = 1/4*": [61, 66, 123, 124, 155, 167, 180, 181, 187, 390, 533, 590], "ζ = 3/8*": [87, 97, 126, 158, 168, 170, 174, 184, 184, 386, 530, 569], "ζ = 1/2": [96, 115, 124, 163, 167, 170, 171, 185, 188, 384, 528, 560]}}, "density_of_states": {"bin_width_cm-1": 40, "percent_of_modes": [1, 5, 14, 24, 28, 3, 0, 0, 0, 6, 3, 0, 0, 8, 5, 3]}, "mean_frequency_cm-1": 234, "mean_frequency_by_element_cm-1": {"Hf": 141, "Zr": 158, "N": 498}, "debye_temperature_of_the_mean_frequency_K": 449, "widest_gap_cm-1": 160, "branch_groups": [{"branches": 9, "range_cm-1": [0, 220], "kinetic_energy_percent": {"Hf": 66, "Zr": 33}}, {"branches": 1, "range_cm-1": [380, 406], "kinetic_energy_percent": {"N": 98}}, {"branches": 1, "range_cm-1": [528, 541], "kinetic_energy_percent": {"N": 98}}, {"branches": 1, "range_cm-1": [560, 616], "kinetic_energy_percent": {"N": 97}}], "zero_point_energy_meV_per_atom": 43.6, "vibrational_free_energy_meV_per_atom": {"50 K": 43, "100 K": 40, "200 K": 24, "298 K": -1, "600 K": -120, "1000 K": -335}, "vibrational_entropy_J_per_K_mol_atoms": {"50 K": 2.5, "100 K": 9.3, "200 K": 20.8, "298 K": 29.1, "600 K": 45.2, "1000 K": 57.7}, "isochoric_heat_capacity_J_per_K_mol_atoms": {"50 K": 6.0, "100 K": 13.5, "200 K": 19.4, "298 K": 21.8, "600 K": 24.0, "1000 K": 24.6}, "isochoric_specific_heat_at_298_K_J_per_g_K": 0.189, "mean_on_site_force_constant_N_per_m": {"Hf": 243, "Zr": 142, "N": 213}, "rms_displacement_along_one_axis_at_298_K_Å": {"Hf": 0.06, "Zr": 0.067, "N": 0.069}, "rms_displacement_along_one_axis_at_0_K_Å": {"Hf": 0.028, "Zr": 0.036, "N": 0.052}, "rms_displacement_by_axis_at_298_K_Å": {"Hf": {"a": 0.06, "b": 0.06, "c": 0.059}, "Zr": {"a": 0.062, "b": 0.077, "c": 0.062}, "N": {"a": 0.073, "b": 0.068, "c": 0.066}}}, "structure": {"cell": {"a": 4.859, "b": 9.08, "c": 3.2}, "sites": [["Hf", "4i", 0, 0.1615, 0], ["Zr", "2c", 0.5, 0, 0.5], ["N", "2d", 0, 0, 0.5]], "relaxed_in": "r²SCAN", "starting_structure": "a calculated one, made by putting other elements into a structure from the Materials Project or the Crystallography Open Database and relaxing it with the learned potential PET-OMat"}, "ground_state": {"method": "r²SCAN", "program": "dft", "energy_above_hull_meV_per_atom": 6, "magnetic_order": "none"}, "notes_on_the_results": {"notes": ["The zone's boundary is listed only where a wave doubles the cell. The softest mode there has 86% of its kinetic energy on Hf and 10% on Zr, and moves the atoms mostly along c."]}, "run_times": {"this_property": ["r²SCAN single point (4 atoms, 1,920 k-points): 37 s on 4 vCPUs (Intel Xeon).", "r²SCAN single point, 46 runs: from 12 s (4 atoms, 1,920 k-points) to 3.2 min (16 atoms, 480 k-points) on 16 vCPUs, summing to 51 min.", "phonopy, phonon spectrum and thermal properties from given force constants (4 atoms): 4 s on 4 vCPUs (AMD EPYC).", "phonopy, phonon density of states from given force constants (4 atoms): 3 s on 4 vCPUs (AMD EPYC).", "phonopy, phonon dispersion from given force constants (4 atoms): 3 s on 4 vCPUs (AMD EPYC).", "Together these used 14 vCPU-hours."]}}